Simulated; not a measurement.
{"formula": "ZnGeN2", "space_group": "Pna2_1", "property": "electronic permittivity and Born charges", "method": {"name": "HSE06 perturbation theory, with the ions held, on the structure from r²SCAN", "program": "dft", "known_error": "In our tests of HSE06 on 19 crystals without moments, the electronic permittivity was typically 2% from the measured one, and at worst 35% too low."}, "notes": ["The indices and the reflectance, at normal incidence, hold well below the gap and above the vibrations, and the polarisability is by Clausius and Mossotti's relation. A single permittivity is a mean over directions, and the single index and the reflectance follow from the mean electronic permittivity. The principal indices are listed lowest first, and the birefringence is their spread.", "Tensors have x along a and y in the plane of a and b, and a Born tensor is that of the atom at its site's listed position, with a row for each direction of the field. An element's sites are numbered in the structure's order.", "The structure's stability wasn't tested in HSE06.", "The remaining notes are on the crystal's structure and ground state.", "The gap in r²SCAN is typically 20 to 30% too narrow, by our tests."], "structure": {"cell": {"a": 5.447, "b": 6.425, "c": 5.187}, "sites": [["Zn", "4a", 0.0837, 0.1245, 0], ["Ge", "4a", 0.0766, 0.6254, 0.0009], ["N", "4a", 0.0661, 0.61, 0.3596], ["N", "4a", 0.0979, 0.1403, 0.393]], "relaxed_in": "r²SCAN", "starting_structure": "a measured one from the Crystallography Open Database"}, "values": {"electronic_permittivity": 5.16, "refractive_index": 2.27, "principal_refractive_indices": [2.259, 2.268, 2.29], "birefringence": 0.031, "reflectance_below_the_gap": 0.151, "electronic_polarisability_Å3_per_formula_unit": 6.3, "electronic_permittivity_tensor": [[5.14, 0, 0], [0, 5.1, 0], [0, 0, 5.25]], "born_charges_e": [{"site": "Zn", "mean": 2.01, "tensor": [[1.91, 0.1, 0], [0, 2.04, 0.07], [-0.06, -0.04, 2.08]]}, {"site": "Ge", "mean": 3.21, "tensor": [[3.25, -0.17, -0.02], [0.12, 3.09, -0.18], [0.1, 0.13, 3.28]]}, {"site": "N1", "mean": -2.6, "tensor": [[-2.28, -0.05, 0.09], [-0.2, -2.58, 0.28], [0.09, 0.27, -2.95]]}, {"site": "N2", "mean": -2.61, "tensor": [[-2.88, 0.22, -0.06], [0.31, -2.55, -0.11], [-0.04, -0.08, -2.41]]}]}, "measured": ["Measured on ZnGeN2 (Pna21): refractive index 2.46 (film, at 632.8 nm, along c, ellipsometry).", "Measured on ZnGeN2 (Pna21): refractive index 2.34 (film, at 632.8 nm, in the basal plane, TM guided mode, assumed to be n_y)."], "ground_state": {"method": "r²SCAN", "program": "dft", "energy_above_hull_meV_per_atom": 0, "magnetic_order": "none"}, "notes_on_the_results": {"notes": ["The field's k-mesh was a little too coarse. So the response is corrected by two thirds of the change that r²SCAN shows from that mesh to a converged one, since HSE06's electronic permittivity changed by about that share in our tests. Uncorrected, its mean is 5.12."]}, "run_times": {"this_property": ["HSE06 single point (16 atoms, 36 k-points): 69 s on 16 vCPUs (AMD EPYC).", "HSE06 DFPT permittivity and Born charges with their ground state (16 atoms, 36 k-points): 15 min on 16 vCPUs (AMD EPYC).", "r²SCAN DFPT permittivity and Born charges with their ground state, 2 runs (16 atoms): 79 s (36 k-points) and 3.5 min (96 k-points, 800-point k-mesh for the field's response in a reduced basis) on 16 vCPUs.", "Together these used 5.5 vCPU-hours."]}}